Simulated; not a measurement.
{"film": "amorphous In–Ga oxide (In:Ga = 1:1)", "defect": "one H in an oxygen vacancy", "series": "Single H atoms in oxygen vacancies in amorphous In–Ga oxide (In:Ga = 1:1), from site to site", "method": "Plane-wave PAW DFT in our DFT code, at the one k-point (¼, ¼, ¼) and at the film's own fixed lattice. r²SCAN found the structures, with the middle of a smooth cutoff at 330 eV in the searches and then at 540 eV. HSE06, DD-PBE0 and HISS are single points at those structures, at 510 eV. DD-PBE0 has 1/ε∞ = 0.275 of exact exchange, by the film's calculated ε∞, and HISS is a double range-separated hybrid. An even number of electrons was relaxed without spin, and then tested for a lower magnetic state in r²SCAN, but in the hybrids only at saddles with a narrow gap. \"HSE06, relaxed\" is no single point, but has each structure converged again in HSE06. At each charge DFT relaxed starting structures about the site, and for a full shell that stayed there a learned potential proposed more. The lowest form at the site was taken, which needn't be the lowest in the cell. Where hops were searched, it then settled, step by step, into any lower minimum that it reaches with its electrons kept, either over less than 0.2 eV or, if that minimum is no hop away, by a way no higher than its lowest hop. Values are for the settled form unless they say otherwise. Only forms with the H on metal were searched, and a hydroxyl beside trapped electrons may lie lower. Further electrons count as the defect's if a metal within 4.2 Å of the H has a good share of them, so their trap may be a new bond beside it. Some starts at −1 moved metals or an O by 1 to 3 Å to make room for one, and how fast such a form arises is unknown. The learned potential followed up only the first round of those starts, and only where that gave a new or lower form. A formation energy has the Fermi level at the conduction edge, counts O from ½O₂ and H from ½H₂ at rest, and has Kumagai and Oba's correction for a charge's images. A level (q/q′) is the Fermi level at which those charges tie. Levels are counted from the same method's conduction edge in the perfect cell, with its atoms at rest, so a negative one is in the gap and a positive one in the band. That edge is at Γ, from a 2×2×2 mesh. Electrons that spread over more than a quarter of the atoms are the band's, and give no value. Atoms' shares and charges, lengths and harmonic wavenumbers are r²SCAN's. A free energy adds the ideal gas and three modes for each atom that comes or goes, and no other change in the film's vibrations or edges. To see whether the glass itself had relaxed, each full shell's form was undone, with any missing O put back in the best of up to 25 holes. A form one hop away wasn't, and may include such a gain. It's the end of one of the lowest few hops, and others may end lower. In, Ga and Zn count as bonded to O within 2.65, 2.35 and 2.5 Å, and to H within 2.45, 2.2 and 2.25. A bond to O is broken or made if it passes that by 0.15 Å on both sides. Coordinates are in Å from the O, the vacant site, the H or the middle of two H.", "film's_making": "The film is modelled by 8 cubic, periodic and stoichiometric cells of 180 atoms, with no surface and no hydrogen of their own. A learned potential cooled each from a melt, at 10 K/ps from 1,900 to 700 K, at no pressure. r²SCAN relaxed the cells to zero pressure, though a cube keeps a shear stress of about 1 GPa, and aged them: it put a vacancy (neutral, and +2) or a proton at each O, or a hydride beside each metal atom, relaxed, undid that and relaxed again, and kept any form that was over 0.04 eV lower with no O–O or metal–metal bond. A wider search can still find lower ones. A sputtered or ALD film isn't made so, and its structure may differ.", "known_errors": "At 34 sites r²SCAN's search was repeated with twice the effort and another seed. Of their 60 forms, 49 kept their energy within 0.05 eV. Seven came out lower, by up to 0.4 eV (about 30% of r²SCAN's gap), and four higher, by up to 0.75. Forms in five compositions were relaxed again in cells eight times as large, in r²SCAN at the lower cutoff and with no new search. Some bare vacancies then gave their electrons to the band, and fell by 0.4 to 1.5 eV (30% of r²SCAN's gap or more), so the small cell can hold forms that a film wouldn't. They were all three neutral ones whose filled level lay within 0.3 eV of the conduction edge, three of 13 from there to 0.7, and seven of nine at +1 within 0.6, but none of 13 deeper forms. With electrons kept at the defect, 39 levels moved by 0.05 eV (root mean square; 4% of that gap), and 81 formation energies by 0.06, but 20 others, in which more than five atoms move over 0.5 Å, by 0.18 (15%). At the same structures, 16 r²SCAN levels differed in VASP by 0.04 eV, and 40 formation energies by 0.07 (root mean squares; 3 and 5% of the gap). From each method's conduction edge, 29 levels lay on average 0.57 eV higher in r²SCAN than in the RPA with G₀W₀'s edge, and 0.40 higher in HSE06 (19 and 14% of G₀W₀'s gap). DD-PBE0's and HISS's differed from the RPA's by 2 and 5% of it (root mean squares), though their gaps are 17% wider. Those tests were made before starts that rearrange the film were added at −1. With about twice the starts, that form's energy then stayed within 0.05 eV at 11 of 16 sites, fell at two, by up to 0.7 eV (about half of r²SCAN's gap), and rose at three, by up to 0.5. In cells eight times as large, 20 forms with two electrons trapped beside one H were relaxed again too. Five of the nine whose filled level lay over r²SCAN's conduction edge or within 0.3 eV of it gave them to the band, but none of 11 deeper ones. With their electrons kept, their levels moved by 0.05 eV (root mean square; 3% of r²SCAN's gap). ", "lab_check": "We found no measured thermodynamic level or formation energy of this defect in an amorphous film, so those and their trends with composition are unchecked. In crystalline ZnO, r²SCAN makes H on an O site a shallow donor, as is observed. Five of hydrogen's harmonic wavenumbers in crystalline ZnO and In₂O₃ were 5.3% from measured ones in r²SCAN (root mean square, with the stretches' anharmonicity taken out), which just misses our bar of 5%. This defect's two were 8% low and 5% high. HSE06's gap of amorphous InGaZnO₄ is 21% under measured ones, and DD-PBE0's and HISS's are 8 to 9% over.", "cell": {"atoms": "In36 Ga36 O108", "side_Å": 13.14, "film's_density_g/cm³": 6.02}, "site": "cell 1, site 78 (In3), an O that was chosen at random, apart from its cell's others", "that_O_in_the_perfect_film": {"its_metals_(and_how_many_O_each_has)": "In at 2.06 Å (6 O), In at 2.06 Å (5 O), In at 2.19 Å (5 O)", "Bader_charge_e": -1.27, "electron's_potential_energy_over_the_mean_at_O_eV": 0.14, "atoms_within_3.5_Å_xyz": "O 0.00 0.00 0.00; In 1.89 0.72 -0.38; In -1.71 0.81 -0.83; In -0.63 -2.09 0.22; O -2.47 -1.17 -0.43; O 1.95 0.95 1.97; O 1.04 -2.66 -0.88; O 1.18 2.87 -0.06; O 1.62 -1.98 1.77; O -1.86 0.02 -2.89; Ga 1.63 -0.56 2.98; In 0.62 2.77 1.96; O -1.52 2.65 -1.67; O 3.34 -0.92 -0.46"}, "cell's_gap_eV": {"r²SCAN": 1.6, "HSE06": 2.63, "DD-PBE0": 3.58, "HISS": 3.61, "HSE06, relaxed": 2.66}, "calculated_static_permittivity_in_the_correction": 12.9, "charges": [{"charge": "+1", "starting_structures": "27", "hydrogen_is": "H on metal", "hydrogen": [{"nearest_O_Å": 2.652, "its_metals": "In at 1.81 Å (5 O), In at 1.99 Å (5 O)", "Bader_charge_e": -0.44}], "from_the_chosen_site_Å": 0.58, "film's_change": {"furthest_move": "O by 0.64 Å", "move_over_0.5_Å": "1 O", "bonds_broken": "1 In–O"}, "atoms_within_3.5_Å_xyz": "H 0.00 0.00 0.00; In 1.73 0.53 0.01; In -1.87 0.62 -0.25; O -2.27 -1.28 0.50; O 0.98 2.69 0.40; In -0.81 -2.68 0.86; O 0.77 -2.82 -0.46; O 1.68 0.66 2.34; O -2.10 -0.35 -2.29; O -1.68 2.34 -1.29; O 2.34 1.13 -1.88; O -1.50 2.46 1.47; O 1.22 -2.22 2.13; O 3.10 -1.16 -0.03; In 0.39 2.51 2.40", "H's_wavenumbers_cm⁻¹": [1625, 748, 517], "formation_energy_eV": {"r²SCAN": 3.15, "HSE06": 3.24, "DD-PBE0": 3.68, "HISS": 3.99, "HSE06, relaxed": 3.27}, "of_which_the_images'_correction_in_r²SCAN_eV": 0.11, "a_lower_form_one_hop_away": {"hop": "from H on metal to a hydroxyl", "barrier_in_r²SCAN_eV": 1.04, "formation_energy_eV": {"r²SCAN": 2.94, "HSE06": 2.98, "DD-PBE0": 3.44, "HISS": 3.87, "HSE06, relaxed": 3.0}}, "to_add_for_a_free_energy_eV": {"for its O, against 0.2 bar of O₂": {"100 °C": -0.38}, "for its H, against 0.05 bar of H₂": {"100 °C": 0.29}, "note": "Those two gases can't be in equilibrium together. In H₂, water sets a far lower potential for O, which wasn't calculated."}}, {"charge": "0", "starting_structures": "10, of which 10 gave electrons to the conduction band", "no_form": "r²SCAN found none here, and the hybrids weren't tried."}, {"charge": "−1", "starting_structures": "66, of which 29 gave electrons to the conduction band, 2 trapped their charge elsewhere in the film and 3 went to another place or bonding", "hydrogen_is": "H on metal", "hydrogen": [{"nearest_O_Å": 2.715, "its_metals": "In at 1.79 Å (4 O)", "Bader_charge_e": -0.44}], "trapped_electrons": {"of_the_highest_filled_level": "In with 5 O has 19% (and gains 0.65 e), In with 4 O has 13% (and gains 0.53 e)", "closest_of_those_metals": "In–In at 2.93 Å, against 3.63 in the perfect film"}, "from_the_chosen_site_Å": 1.66, "film's_change": {"furthest_move": "O by 0.45 Å"}, "atoms_within_3.5_Å_xyz": "H 0.00 0.00 0.00; In -0.28 -1.49 -0.94; Ga 2.08 0.19 1.60; O 2.28 -1.35 0.57; O -1.91 -0.39 -1.90; In -0.80 1.48 -2.27; O 0.77 -0.49 2.69; O -2.63 -0.46 1.19; O 2.38 1.66 0.52; O -0.59 -2.82 0.64; O 1.42 -1.83 -2.13; Ga -3.20 -0.05 -0.53; In 1.00 -2.45 1.88; In 2.11 1.50 -1.97", "H's_wavenumbers_cm⁻¹": [1517, 684, 622], "trapped_electrons'_Kohn–Sham_level_eV": {"r²SCAN": -0.53, "HSE06": -1.17, "DD-PBE0": -2.03, "HISS": -1.79, "HSE06, relaxed": -1.26}, "formation_energy_eV": {"r²SCAN": 4.65, "HSE06": 4.3, "DD-PBE0": 3.95, "HISS": 4.36, "HSE06, relaxed": 4.26}, "of_which_the_images'_correction_in_r²SCAN_eV": 0.09, "to_add_for_a_free_energy_eV": {"for its O, against 0.2 bar of O₂": {"100 °C": -0.38}, "for its H, against 0.05 bar of H₂": {"100 °C": 0.29}, "note": "Those two gases can't be in equilibrium together. In H₂, water sets a far lower potential for O, which wasn't calculated."}}], "level_(+1/−1)_from_the_conduction_edge_eV": {"r²SCAN": 0.75, "HSE06": 0.53, "DD-PBE0": 0.14, "HISS": 0.18, "HSE06, relaxed": 0.49}, "that_level_with_the_lower_forms_one_hop_away_eV": {"r²SCAN": 0.86, "HSE06": 0.66, "DD-PBE0": 0.26, "HISS": 0.24, "HSE06, relaxed": 0.63}, "stable_charge_at_the_conduction_edge,_before_any_hop": {"r²SCAN": "+1", "HSE06": "+1", "DD-PBE0": "+1", "HISS": "+1", "HSE06, relaxed": "+1"}, "those_methods_agree_on_it": true, "formation_energy_of_this_site's_vacancy_with_no_H,_before_any_settling_elsewhere,_by_charge_eV": {"+2": {"r²SCAN": 4.07, "HSE06": 4.33, "DD-PBE0": 5.21, "HISS": 5.62, "HSE06, relaxed": 4.38}, "0": {"r²SCAN": 3.31, "HSE06": 3.15, "DD-PBE0": 3.22, "HISS": 3.65, "HSE06, relaxed": 3.14}}, "energy_of_filling_it_from_H₂,_for_each_H,_with_electrons_at_the_conduction_edge_eV": {"from charge 0 to +1": {"r²SCAN": -0.16, "HSE06": 0.08, "DD-PBE0": 0.46, "HISS": 0.34, "HSE06, relaxed": 0.12}, "from charge +2 to +1": {"r²SCAN": -0.92, "HSE06": -1.09, "DD-PBE0": -1.53, "HISS": -1.63, "HSE06, relaxed": -1.11}}, "note_on_the_runs": "A run of rough relaxations has up to four, with the time of all and the steps of the longest.", "run_times": ["rough r²SCAN relaxations of a search, in our DFT code, 12 runs (180 atoms): 102 to 409 s each on 8 vCPUs (AMD EPYC).", "relaxations with a learned potential, and not DFT, 2 runs (180 atoms): 7 to 10 s each on one shared H100.", "rough r²SCAN relaxations of a search, in our DFT code, 26 runs (180 atoms): 173 to 1,436 s each on 4 vCPUs (AMD EPYC, Intel Xeon).", "r²SCAN relaxation and single point, in our DFT code, 2 runs (180 atoms): 170 to 278 s each on 8 vCPUs (AMD EPYC).", "single points in HSE06, DD-PBE0, HISS, with the search for lower states, in our DFT code, 2 runs (180 atoms): 38 to 51 s each on one H200.", "HSE06 relaxation and single point, in our DFT code, 2 runs (180 atoms): 20 to 24 s each on one H200.", "r²SCAN force constants by finite differences, in our DFT code, 3 runs (180 atoms): 289 to 460 s each on 8 vCPUs (AMD EPYC, Intel Xeon).", "single points in HSE06, DD-PBE0, HISS, with the search for lower states, in our DFT code (180 atoms): 52 s on one H100.", "HSE06 relaxation and single point, in our DFT code (180 atoms): 31 s on one H100.", "the molecule O₂ in each method, in our DFT code (2 atoms): 256 s on 8 vCPUs (AMD EPYC).", "the molecule H₂ in each method, in our DFT code (2 atoms): 149 s on 8 vCPUs (AMD EPYC).", "rough r²SCAN relaxations of a search, in our DFT code (180 atoms): 9 s on one H200.", "r²SCAN relaxation and single point, in our DFT code (180 atoms): 14 s on one H200.", "single points in r²SCAN, HSE06, DD-PBE0, HISS, with the search for lower states, in our DFT code (180 atoms): 132 s on one H200.", "single points in HSE06, with the search for lower states, in our DFT code (180 atoms): 41 s on one H200."]}